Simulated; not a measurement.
{"formula": "HfTi5Pd6", "space_group": "Cmmm", "property": "electric field gradients and quadrupole couplings", "method": {"name": "r²SCAN", "program": "dft", "known_error": "In our tests on 74 crystals, none a known magnet or with a U, 83 quadrupole couplings lay typically 10% from the measured ones, but small ones can be far off, and in four salts with nearly degenerate d orbitals Fe's Mössbauer splittings were mostly 1.6 to 3 times too large."}, "notes": ["Spin–orbit coupling is left out, which can move the gradients at and beside Hf. In our tests it moved some heavy elements' by next to nothing, and Bi's in Bi₂Se₃ by over half.", "The gradients are those of the magnetic state, whose order, uneven filling of the orbitals or slight distortion can give a site a gradient or an asymmetry that the structure's symmetry forbids. An NQR line leaves out the hyperfine field of that order, which would split it.", "The remaining notes are on the crystal's structure and ground state.", "r²SCAN can give a metal moments that are too large, or that the real one lacks, and can choose the wrong order."], "caution": "Some of these results are doubtful; see the notes after them.", "structure": {"cell": {"a": 4.055, "b": 12.133, "c": 7.734}, "sites": [["Hf", "2a", 0, 0, 0], ["Ti", "2d", 0, 0, 0.5], ["Ti", "4i", 0, 0.3239, 0], ["Ti", "4j", 0, 0.3344, 0.5], ["Pd", "4l", 0, 0.5, 0.2509], ["Pd", "8n", 0, 0.1671, 0.2554]], "relaxed_in": "r²SCAN", "starting_structure": "a calculated one from the Alexandria database"}, "values": {"sites": null}, "ground_state": {"method": "r²SCAN", "program": "dft", "energy_above_hull_meV_per_atom": 62, "magnetic_order": "ferrimagnetic", "kind_of_order_is_decided_in_this_method": false}, "notes_on_the_results": {"notes": ["The gradients are for atoms at rest. Vzz is the tensor's principal value of largest size, in 10²¹ V/m², and η its asymmetry. C_Q is the size of eQVzz/h, for ⁴⁹Ti, which has spin 7/2 and Q = +247 mb (Stone, IAEA, INDC(NDS)-0833, 2021). A site's number counts its element's sites in the structure's order. None is given as a value, since a gradient at Ti didn't settle.", "At Ti1, Vzz = ±0.67 and η = 0.98, so ⁴⁹Ti has C_Q = 4.01 MHz and its highest NQR line at 0.770 MHz. A coarser mesh of k-points changes it by 13%.", "The gradient at Ti2 didn't settle, since its Vzz of about −0.10 changes by 0.04 on a coarser mesh of k-points.", "At Ti3, Vzz = +0.67 along c and η = 0.50, so ⁴⁹Ti has C_Q = 4.00 MHz and its highest NQR line at 0.835 MHz. A coarser mesh of k-points changes it by 14%.", "Vzz at other sites: Hf −6.94, Pd1 +1.10, Pd2 +1.16.", "At another element's site that isn't called unsure, a coarser mesh of k-points may change the gradient by up to a quarter, or by 0.04 × 10²¹ V/m² where it is small.", "The remaining notes are on the crystal's structure and ground state.", "The magnetic order is undecided, since the lowest states are too close to rank with confidence."]}, "run_times": {"this_property": ["r²SCAN single point with electric field gradients, 2 runs (12 atoms, spin-polarised): 57 s (480 k-points) and 1.9 min (960 k-points) on 16 vCPUs (Intel Xeon)."]}}